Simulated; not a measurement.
{"title": "On ScF₃(100) at its fivefold site, one Sc atom takes 1 Cl in exchange for the surface's halide", "sort": "ligand exchange", "process": "A model of a step in thermal atomic layer etching. Materials and reagents are varied systematically, so this pair needn't be a known or workable etch.", "surface": "ScF₃(100) at its fivefold site. The reacting atom is one of the top Sc atoms, chosen for its low coordination. It starts with 5 F as neighbours, of which no F is terminal.", "notation": "Each energy is that of its equation's right side less the left, so it's negative where energy is released. What isn't in square brackets is a gas.", "series": [{"series": "On fluorides and fluorinated surfaces, a metal atom takes 1 Cl in exchange for the surface's halide", "what_changes": "the surface", "here": "ScF₃(100) at its fivefold site"}, {"series": "On ScF₃(100) at its fivefold site, one Sc atom takes 1 of an anionic ligand in exchange for the surface's halide", "what_changes": "the ligand", "here": "Cl"}, {"series": "On ScF₃(100) at its fivefold site, one Sc atom takes one Cl after another", "what_changes": "their number", "here": 1}], "method": {"slab": "The slab was cut from the crystal, at r²SCAN+rVV10's lattice, as a stoichiometric and nonpolar one whose ending the learned potential PET-MAD chose. Both its sides were relaxed in r²SCAN+rVV10 before its lowest atoms were held. For this record DFT relaxed all but the 35 held atoms of the slab's 120 (Sc₃₀F₉₀), in a periodic cell of 12.72 by 12.72 Å at 90° (1.62 nm²) that is 32.5 Å high.", "dft": "Plane-wave PAW DFT in our DFT code, with a cutoff of 570 eV (around which the plane waves fade out), the Γ point alone, Gaussian smearing of 0.02 eV and a dipole correction. Each gas is one molecule in a box, at the same cutoff. Structures were converged on r²SCAN+rVV10's own forces, to 0.03 eV/Å unless a doubt says otherwise, by our optimiser, in which a learned potential only chooses the next point. Each energy is then a single point with a search for lower electronic states, magnetic ones included. The values in HSE06-D3(BJ), rev-vdW-DF2, RPBE and ωB97M-V are such single points on r²SCAN+rVV10's structures, and not those methods' own minima or saddles. RPBE has no dispersion term, so can put a state that dispersion binds, as it does a large adsorbed molecule, far too high.", "search": "Each changed surface was searched with the potential PET-MAD-S 1.6, learned from r²SCAN without spin, with D3(BJ) added, in 144 to 528 relaxations from random starts, short hot dynamics, ligands placed anew and hops of anions. Only forms in which every ligand is whole and bonded to the reacting atom, and no other metal atom has moved by over 1.6 Å, were counted. Those counts include a deeper search, from new starts and with more moves of anions, for the surface without its Sc atom and 3 F. The vacancy was also searched without the limit on moves. More starts were then made from these states' forms and their relatives' (with other ligands, or more or fewer, on this slab or a like one), and most were first relaxed and ranked with a second learned potential. Such a start led DFT to the given form of [the surface without its Sc atom and 3 F] and [the surface without its Sc atom and 3 F, with its other metal atoms free to change sites]. This record's counts and times leave out that ranking, and the starts that weren't kept. Molecules' shapes and spins were searched with the learned potential OrbMol-v2. DFT relaxed the lowest one or few of each, and its own lowest is given. A lower form may exist.", "crystal": "The bulk crystal is ScF₃ in the space group Pm-3m, relaxed in r²SCAN+rVV10, with a 5×5×5 mesh of k-points."}, "known_errors": ["This sort missed our check against the temperatures at which chlorosilanes and TiCl₄ begin to etch fluoride powders, which tests only an order. Over 17 cases, the energy of an atom's whole removal from one flat face in r²SCAN+rVV10 put 28 of 38 like pairs (74%) in the measured order, where the mark was 75% and chance gives 50%. Those cases rest on seven slabs, and no other ligand or sort of surface was tested.", "A search with twice the effort and another seed led DFT to a form of one of the changed surfaces over 0.1 eV lower in 11 of 46 repeated cases (by up to 1.33 eV). Those repeats were made without any deeper search. On halides, slabs with 1.5 to 2.1 times the atoms changed 12 cases' energies by 0.076 eV on average (2.1% of their mean size), and by at most 0.22. VASP, on the same structures and where it found the same total moments, changed 26 cases' energies by 0.035 eV on average (1.3% of their mean size), and by at most 0.18. A finer k-mesh changed 24 cases' energies by 0.007 eV on average (0.2% of their mean size), and by at most 0.08.", "With two or more ligands on the atom, one search alone can miss a far lower form. ", "Molecules and crystals passed our check of the changes between like cases, against measured or tabulated enthalpies, which include the vibrations that these energies lack. r²SCAN+rVV10's mean errors, with their shares of the enthalpies' mean size, were 0.17 eV (5%) for 19 sublimations of halides, 0.10 eV (9%) for 13 gaseous dimers and adducts, 0.31 eV (33%) for 9 gas reactions that each exchange two to four F for Cl (half of it from InF₃ alone) and 0.33 eV (35%) for 4 reactions that form gaseous acetylacetonates. In the first two groups its values mostly lie above the enthalpies. On r²SCAN+rVV10's structures the four shares were 4, 8, 50 and 52% in HSE06-D3(BJ); 11, 10, 39 and 46% in rev-vdW-DF2; 43, 42, 41 and 53% in RPBE; 4, 5, 35 and 24% in ωB97M-V.", "Energies are electronic ones, extrapolated to no smearing, with no zero-point, thermal or entropy terms and no spin–orbit coupling. They hold for this slab and coverage, and the slab's size wasn't varied for this case.", "These are differences between minima. No barrier was calculated, nor any decomposition of the ligands, and each gas is the one written molecule, though some would condense or form larger ones."], "doubts": ["Some of these results are doubtful; see the notes after them."], "values": [{"quantity": "energy to take up the last ligand from its acid", "definition": "[the starting surface] + HCl → [the surface with 1 Cl on its Sc atom and 1 F fewer] + HF", "eV": {"r²SCAN+rVV10": 0.04, "HSE06-D3(BJ)": 0.04, "rev-vdW-DF2": 0.13, "RPBE": 0.32, "ωB97M-V": -0.02}, "agreement": "The 4 methods with dispersion lie on both sides of zero, and span 0.15 eV. RPBE, without dispersion, has the same sign as r²SCAN+rVV10."}, {"quantity": "energy for the atom to leave with its ligands", "definition": "[the surface with 1 Cl on its Sc atom and 1 F fewer] → [the surface without its Sc atom and 3 F] + ScF₂Cl", "eV": {"r²SCAN+rVV10": 5.1, "HSE06-D3(BJ)": 5.54, "rev-vdW-DF2": 4.81, "RPBE": 4.39, "ωB97M-V": 5.21}, "agreement": "The 4 methods with dispersion agree on the sign, and span 0.73 eV, or 14% of r²SCAN+rVV10's value. RPBE, without dispersion, has the same sign as r²SCAN+rVV10."}, {"quantity": "energy for the atom to leave as its plain halide", "definition": "[the starting surface] → [the surface without its Sc atom and 3 F] + ScF₃", "eV": {"r²SCAN+rVV10": 5.04, "HSE06-D3(BJ)": 5.53, "rev-vdW-DF2": 4.78, "RPBE": 4.57, "ωB97M-V": 5.09}, "agreement": "The 4 methods with dispersion agree on the sign, and span 0.75 eV, or 15% of r²SCAN+rVV10's value. RPBE, without dispersion, has the same sign as r²SCAN+rVV10."}, {"quantity": "energy of the whole removal from this site", "definition": "[the starting surface] + HCl → [the surface without its Sc atom and 3 F] + ScF₂Cl + HF", "eV": {"r²SCAN+rVV10": 5.14, "HSE06-D3(BJ)": 5.58, "rev-vdW-DF2": 4.94, "RPBE": 4.71, "ωB97M-V": 5.19}, "agreement": "The 4 methods with dispersion agree on the sign, and span 0.64 eV, or 12% of r²SCAN+rVV10's value. RPBE, without dispersion, has the same sign as r²SCAN+rVV10."}, {"quantity": "energy of the vacancy's healing", "definition": "[the surface without its Sc atom and 3 F] → [the surface without its Sc atom and 3 F, with its other metal atoms free to change sites]", "eV": {"r²SCAN+rVV10": -0.47, "HSE06-D3(BJ)": -0.46, "rev-vdW-DF2": -0.44, "ωB97M-V": -0.5}}, {"quantity": "energy of the whole removal from the bulk crystal", "definition": "[one Sc atom's share of the bulk crystal] + HCl → ScF₂Cl + HF", "eV": {"r²SCAN+rVV10": 3.86, "HSE06-D3(BJ)": 3.75, "rev-vdW-DF2": 3.43, "RPBE": 2.62, "ωB97M-V": 3.89}, "agreement": "The 4 methods with dispersion agree on the sign, and span 0.46 eV, or 12% of r²SCAN+rVV10's value. RPBE, without dispersion, has the same sign as r²SCAN+rVV10."}, {"quantity": "energy to take up the last ligand from another reagent", "definition": "[the starting surface] + SiCl₄ → [the surface with 1 Cl on its Sc atom and 1 F fewer] + SiFCl₃", "eV": {"r²SCAN+rVV10": -0.5, "HSE06-D3(BJ)": -0.39, "rev-vdW-DF2": -0.35, "RPBE": -0.14, "ωB97M-V": -0.54}, "agreement": "The 4 methods with dispersion agree on the sign, and span 0.19 eV, or 38% of r²SCAN+rVV10's value. RPBE, without dispersion, has the same sign as r²SCAN+rVV10."}, {"quantity": "energy of the whole removal from this site by that reagent", "definition": "[the starting surface] + SiCl₄ → [the surface without its Sc atom and 3 F] + ScF₂Cl + SiFCl₃", "eV": {"r²SCAN+rVV10": 4.6, "HSE06-D3(BJ)": 5.15, "rev-vdW-DF2": 4.46, "RPBE": 4.25, "ωB97M-V": 4.67}, "agreement": "The 4 methods with dispersion agree on the sign, and span 0.69 eV, or 15% of r²SCAN+rVV10's value. RPBE, without dispersion, has the same sign as r²SCAN+rVV10."}], "notes": ["The energies of leaving and removal are to the vacancy at the atom's own site. Adding the energy of healing gives them once its neighbours have moved. The healed form includes a wider rearrangement of the slab."], "states": {"about": "All of these are r²SCAN+rVV10's, unless a key names another method. An atom's number is its place in the cell, and a bonded neighbour is any atom within about 1.3 times the sum of the covalent radii. A slab's gap and edges are those of the whole thin slab at its k-points, surface states and underside included, so they aren't the material's own. Where a molecule has no bound empty level, its LUMO is a state of its box. The dipole is the whole cell's, and is positive where its positive end is on top. Numbers differ from state to state. Positions are those of the reacting atom, its ligands and their bonded neighbours, or of the atoms around a vacancy, with the vacuum along +z.", "each": [{"state": "the starting surface", "formula": "Sc₃₀F₉₀", "bonded_neighbours_Å": {"Sc23": "F70 1.92, F97 1.98, F98 1.99, F99 1.99, F92 1.99"}, "bonds_that_tie_it_to_the_surface_Å": {"Sc23": [1.92, 1.98, 1.99, 1.99, 1.99]}, "bader_charges_e": {"Sc23": 2.27}, "gap_eV": {"r²SCAN+rVV10": 5.96, "HSE06-D3(BJ)": 7.66}, "band_edges_from_the_vacuum_eV": {"r²SCAN+rVV10": {"highest_filled": -10.08, "lowest_empty": -4.12}, "HSE06-D3(BJ)": {"highest_filled": -11.18, "lowest_empty": -3.52}}, "dipole_e_Å": 0.01, "positions_Å": "Sc23 8.91 1.27 15.91; F70 8.82 1.41 13.99; F92 10.78 0.63 16.08; F97 9.55 3.12 16.28; F98 7.06 1.87 16.30; F99 8.31 -0.61 16.11"}, {"state": "the surface with 1 Cl on its Sc atom and 1 F fewer", "formula": "Sc₃₀ClF₈₉", "other_starts_relaxed_by_dft_lie_higher_by_eV": [0.05, 0.16, 0.24], "bonded_neighbours_Å": {"Sc23": "F70 1.98, F98 2.00, F92 2.00, F97 2.05, F99 2.08, Cl120 2.66"}, "bonds_that_tie_it_to_the_surface_Å": {"Sc23": [1.98, 2.0, 2.0, 2.05, 2.08]}, "ligands'_bonds_to_metal_atoms_Å": ["Cl: Cl120–Sc23 2.66, Cl120–Sc24 2.51"], "rise_from_its_starting_place_Å": 0.0, "bader_charges_e": {"Sc23": 2.26, "Cl120": -0.7}, "gap_eV": {"r²SCAN+rVV10": 4.98, "HSE06-D3(BJ)": 6.32}, "band_edges_from_the_vacuum_eV": {"r²SCAN+rVV10": {"highest_filled": -8.9, "lowest_empty": -3.91}, "HSE06-D3(BJ)": {"highest_filled": -9.6, "lowest_empty": -3.28}}, "dipole_e_Å": 0.19, "positions_Å": "Sc23 8.82 1.06 15.91; Sc24 7.69 -2.39 16.07; F70 8.91 1.54 13.99; F92 10.73 0.48 16.00; F97 9.48 2.96 16.30; F98 6.98 1.81 16.12; F99 8.21 -0.73 15.04; Cl120 8.26 -0.69 17.83"}, {"state": "HCl", "formula": "HCl", "bonded_neighbours_Å": {"H1": "Cl2 1.28"}, "bader_charges_e": {"H1": 0.29, "Cl2": -0.29}}, {"state": "HF", "formula": "HF", "bonded_neighbours_Å": {"H1": "F2 0.92"}, "bader_charges_e": {"H1": 0.72, "F2": -0.72}}, {"state": "the surface without its Sc atom and 3 F", "formula": "Sc₂₉F₈₇", "other_starts_relaxed_by_dft_lie_higher_by_eV": [0.4, 0.5, 0.62, 0.79], "bonded_neighbours_Å": {"Sc13": "F39 1.91, F69 2.00, F68 2.00, F70 2.00, F61 2.01", "Sc25": "F100 1.99, F109 2.03, F77 2.04, F90 2.04, F99 2.08, F101 2.21", "Sc23": "F97 2.00, F108 2.01, F95 2.02, F71 2.03, F92 2.11, F96 2.16", "Sc24": "F74 1.98, F98 2.00, F94 2.00, F108 2.13, F97 2.13, F99 2.14", "Sc28": "F86 2.00, F105 2.01, F106 2.03, F89 2.04, F109 2.11, F100 2.14", "F95": "Sc23 2.02, Sc22 2.11", "F90": "Sc25 2.04, Sc29 2.09"}, "gap_eV": {"r²SCAN+rVV10": 5.6, "HSE06-D3(BJ)": 7.32}, "dipole_e_Å": 0.18, "positions_Å": "Sc13 8.92 1.25 11.89; Sc23 7.74 -3.77 15.88; Sc24 6.18 -6.68 15.83; Sc25 3.96 2.60 15.89; Sc28 1.01 4.07 15.81; F90 2.55 1.25 15.30; F95 9.05 -5.18 15.27"}, {"state": "ScF₂Cl", "formula": "ScClF₂", "bonded_neighbours_Å": {"Sc1": "F3 1.83, F2 1.83, Cl4 2.30"}, "bader_charges_e": {"Sc1": 2.11, "F2": -0.7, "F3": -0.7, "Cl4": -0.7}, "homo_lumo_gap_eV": {"r²SCAN+rVV10": 4.75, "HSE06-D3(BJ)": 5.66}, "positions_Å": "Sc1 7.93 7.53 8.22; F2 8.02 6.70 6.59; F3 6.69 6.91 9.41; Cl4 9.31 9.30 8.74"}, {"state": "ScF₃", "formula": "ScF₃", "bonded_neighbours_Å": {"Sc1": "F3 1.84, F4 1.84, F2 1.84"}, "bader_charges_e": {"Sc1": 2.16, "F4": -0.72}}, {"state": "the surface without its Sc atom and 3 F, with its other metal atoms free to change sites", "formula": "Sc₂₉F₈₇", "other_starts_relaxed_by_dft_lie_higher_by_eV": [0.77, 0.79, 0.99, 1.0, 1.0, 1.1, 1.26], "bonded_neighbours_Å": {"Sc29": "F69 1.92, F96 1.96, F97 2.02, F91 2.02, F95 2.12", "F95": "Sc22 2.11, Sc29 2.12", "F69": "Sc29 1.92, Sc13 2.10", "F97": "Sc29 2.02, Sc23 2.17", "F96": "Sc29 1.96, Sc25 2.12", "F91": "Sc29 2.02, Sc26 2.12", "Sc26": "F81 1.95, F103 2.03, F104 2.04, F98 2.08, F109 2.09, F91 2.12", "Sc21": "F63 1.96, F105 2.04, F93 2.07, F107 2.10, F108 2.10, F92 2.10"}, "gap_eV": {"r²SCAN+rVV10": 5.53, "HSE06-D3(BJ)": 7.13}, "dipole_e_Å": 1.14}, {"state": "SiCl₄", "formula": "SiCl₄", "bonded_neighbours_Å": {"Si1": "Cl3 2.02, Cl2 2.02, Cl5 2.02, Cl4 2.02"}, "bader_charges_e": {"Si1": 3.03, "Cl5": -0.76}}, {"state": "SiFCl₃", "formula": "SiCl₃F", "bonded_neighbours_Å": {"Si1": "F2 1.57, Cl3 2.01, Cl4 2.01, Cl5 2.01"}, "bader_charges_e": {"Si1": 3.14, "F2": -0.86, "Cl5": -0.76}}]}, "notes_on_the_results": {"doubts": ["In the surface without its Sc atom and 3 F, 3 atoms that lay over 6 Å from the site have moved by over 0.9 Å, so its energy includes a wider rearrangement, and may depend on the cell.", "Against the bulk crystal the vacancy costs 1.28 eV in r²SCAN+rVV10 but 1.83 in HSE06-D3(BJ), so its form may be peculiar to the former."]}, "run_times": ["r²SCAN+rVV10 relaxation in our DFT code, with the learned potential PET-MAD choosing the steps, 19 runs (116 to 120 atoms): 44 to 144 s each on 16 vCPUs (AMD EPYC, AMD EPYC 9755, Intel Xeon).", "r²SCAN+rVV10 single point in our DFT code, with a search for lower electronic states, 19 runs (116 to 120 atoms): 87 to 249 s each on 16 vCPUs (AMD EPYC, AMD EPYC 9755, Intel Xeon).", "search for low forms with the learned potential PET-MAD and D3(BJ), 3 runs (116 to 120 atoms): 970 to 2,608 s each on 16 vCPUs (AMD EPYC, Intel Xeon).", "search for low forms with the learned potential PET-MAD and D3(BJ), 3 runs (116 to 120 atoms): 1,536 to 3,007 s each on 32 vCPUs (AMD EPYC).", "rev-vdW-DF2 single point in our DFT code, with a search for lower electronic states, 4 runs (116 to 120 atoms): 55 to 143 s each on 16 vCPUs (AMD EPYC, AMD EPYC 9755).", "RPBE single point in our DFT code, with a search for lower electronic states, 4 runs (116 to 120 atoms): 38 to 95 s each on 16 vCPUs (AMD EPYC, AMD EPYC 9755, Intel Xeon).", "HSE06-D3(BJ) single point in our DFT code, with a search for lower electronic states, 3 runs (116 to 120 atoms): 18 to 24 s each on one H100.", "ωB97M-V single point in our DFT code, with a search for lower electronic states, 2 runs (120 atoms): 54 to 58 s each on one H200.", "HSE06-D3(BJ) single point in our DFT code, with a search for lower electronic states (120 atoms): 16 s on one H200.", "search for a molecule's low forms with the learned potential OrbMol-v2, 6 runs (2 to 5 atoms): 9 to 18 s each on 8 vCPUs (AMD EPYC).", "r²SCAN+rVV10 relaxation of a molecule in our DFT code, with the learned potential OrbMol-v2 choosing the steps, 6 runs (2 to 5 atoms): 12 to 19 s each on 16 vCPUs (AMD EPYC).", "r²SCAN+rVV10 single point of a molecule in our DFT code, with a search for lower electronic states, 6 runs (2 to 5 atoms): 31 to 217 s each on 8 vCPUs (AMD EPYC, Intel Xeon).", "rev-vdW-DF2 single point of a molecule in our DFT code, with a search for lower electronic states, 6 runs (2 to 5 atoms): 18 to 80 s each on 8 vCPUs (AMD EPYC, Intel Xeon).", "RPBE single point of a molecule in our DFT code, with a search for lower electronic states, 6 runs (2 to 5 atoms): 9 to 42 s each on 8 vCPUs (AMD EPYC, Intel Xeon).", "HSE06-D3(BJ) single point of a molecule in our DFT code, with a search for lower electronic states, 6 runs (2 to 5 atoms): 17 to 137 s each on 8 vCPUs (AMD EPYC, Intel Xeon).", "ωB97M-V single point of a molecule in our DFT code, with a search for lower electronic states, 6 runs (2 to 5 atoms): 60 to 249 s each on 8 vCPUs (AMD EPYC, Intel Xeon).", "ωB97M-V single point in our DFT code, with a search for lower electronic states, 2 runs (116 atoms): 52 to 58 s each on one H100.", "r²SCAN+rVV10 single point of the bulk crystal in our DFT code, with a search for lower electronic states (4 atoms): 5 s on 16 vCPUs (AMD EPYC).", "rev-vdW-DF2 single point of the bulk crystal in our DFT code, with a search for lower electronic states (4 atoms): 4 s on 16 vCPUs (AMD EPYC).", "RPBE single point of the bulk crystal in our DFT code, with a search for lower electronic states (4 atoms): 5 s on 16 vCPUs (AMD EPYC).", "HSE06-D3(BJ) single point of the bulk crystal in our DFT code, with a search for lower electronic states (4 atoms): 13 s on one H200.", "ωB97M-V single point of the bulk crystal in our DFT code, with a search for lower electronic states (4 atoms): 16 s on one H200."]}